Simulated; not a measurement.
{"formula": "ScRuPtGa", "space_group": "F-43m", "property": "Bader charges", "method": {"name": "r²SCAN, with Bader's analysis of the density", "program": "our DFT code", "known_error": "In our tests on over 100 crystals, our DFT code's and VASP's mean charges of an element differed by 0.01 e in the median, and by about 0.3 e at most, in perchlorates, where our DFT code's match a calculation with all the electrons."}, "notes": ["A Bader charge is not an oxidation state: in a salt it's usually smaller, and in an alloy it also counts how the atoms share the space.", "Our own script averages the atoms' charges, and gives any maximum of the density on a bond between two like atoms of a non-metal or metalloid to those atoms.", "Electrons between the atoms, as in an electride, count as an atom's unless the density has a maximum there.", "The values leave out spin–orbit coupling."], "structure": {"cell": {"a": 6.235}, "sites": [["Sc", "4a", 0, 0, 0], ["Ru", "4c", 0.25, 0.25, 0.25], ["Pt", "4d", 0.75, 0.75, 0.75], ["Ga", "4b", 0.5, 0.5, 0.5]], "relaxed_in": "r²SCAN", "starting_structure": "a calculated one from the Open Quantum Materials Database"}, "values": {"mean_charges_e": {"Sc": 1.58, "Ru": -0.69, "Pt": -1.37, "Ga": 0.48}, "mean_basin_volumes_Å3": {"Sc": 9.1, "Ru": 18.1, "Pt": 21.1, "Ga": 12.2}}, "ground_state": {"method": "r²SCAN", "program": "our DFT code", "energy_above_hull_meV_per_atom": 0, "magnetic_order": "none"}, "run_times": {"this_property": ["Our DFT code, r²SCAN single point with Bader charges (4 atoms, 15×15×15 k-mesh): 24 s on 4 vCPUs (Intel Xeon)."]}}